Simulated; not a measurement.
{"formula": "Tl3Sc2CrSe6", "space_group": "C2/m", "property": "band gap", "method": {"name": "HSE06, without phonons or spin–orbit coupling, but for the values that name the coupling", "program": "dft", "known_error": "In our tests on 44 magnetic insulators of 3d metals, HSE06 missed the measured gap, mostly an edge of absorption, by 0.7 eV on average, and was usually too wide."}, "notes": ["Whether the gap is direct is judged in the zone of the magnetic cell, which is twice as large as the crystal's primitive cell and folds its bands.", "HSE06 can open a false gap in a magnetic chalcogenide, pnictide or intermetallic compound of V, Cr, Fe, Co or Ni that is really a metal, or make a real gap far too wide: in one of our tests three times the measured one.", "That is with the moments along c, and is only an estimate, since a magnet's band edges may be other states in the two methods.", "The remaining notes are on the crystal's structure and ground state.", "r²SCAN+rVV10 can choose the wrong magnetic order, or give one to a crystal that really has none."], "caution": "The crystal's structure or ground state is in some doubt; see the notes after the results.", "values": {"band_gap_eV": 0.59, "gap_type": "indirect", "least_direct_gap_eV": 0.79, "band_gap_with_spin_orbit_eV": 0.5}, "structure": {"cell": {"a": 6.704, "b": 11.615, "c": 7.963, "beta": 106.25}, "sites": [["Tl", "2a", 0, 0, 0], ["Tl", "4g", 0, 0.327, 0], ["Sc", "4h", 0, 0.1664, 0.5], ["Cr", "2d", 0, 0.5, 0.5], ["Se", "4i", 0.2455, 0, 0.6954], ["Se", "8j", 0.2227, 0.3404, 0.6894]], "relaxed_in": "r²SCAN+rVV10", "starting_structure": "a calculated one from the Alexandria database"}, "ground_state": {"method": "r²SCAN+rVV10", "program": "dft", "energy_above_hull_meV_per_atom": 20, "band_gap_eV": 0.29, "band_gap_with_spin_orbit_eV": 0.2, "magnetic_order": "antiferromagnetic"}, "notes_on_the_results": {"notes": ["The gap with spin–orbit coupling is HSE06's, less the 0.09 eV that the coupling takes from the gap in r²SCAN+rVV10 on this structure.", "The coupling changes the ground state's gap by at most a third, and on average narrows its direct gaps by under a third of the least one, so the bands are taken not to be inverted by it.", "The remaining notes are on the crystal's structure and ground state.", "The ground state's band edges weren't searched for again with spin–orbit coupling, so its gap with that may be too wide.", "Calculated moments can open a gap as narrow as this crystal's in one that is really a metal, as r²SCAN's do in TaSe₂, though a real gap may also be wider."]}, "run_times": {"this_property": ["HSE06 single point with band energies, 3 runs (24 atoms, 12 k-points, bands at 5 k-points, spin-polarised): 67 s to 2.0 min each on 32 vCPUs (Intel Xeon), summing to 4.3 min.", "PBEsol+U single point, 6 runs (24 atoms, 9 k-points, spin-polarised): 23 to 36 s each on 4 vCPUs (Intel Xeon), summing to 3.0 min.", "PBEsol+U search for the lowest filling of the orbitals (24 atoms, 9 k-points, spin-polarised, light settings): 5.6 min on 4 vCPUs (Intel Xeon).", "Together these used 2.9 vCPU-hours."]}}